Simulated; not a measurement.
{"formula": "Y6IrO12", "space_group": "R-3", "property": "shifts of the vibrations at Γ with pressure", "method": {"name": "harmonic modes at Γ, from force constants by displacements in r²SCAN, in cells with 2% less and more volume, with the shape and atoms relaxed, in the same magnetic order", "program": "The DFT code, with our own scripts for the modes and their slopes", "known_error": "We haven't tested a magnet's slopes against measurement, but in 14 insulators without moments, half of 62 measured slopes, all under 10 cm⁻¹ per GPa, were met within 0.4."}, "notes": ["A Grüneisen parameter is −d ln ν/d ln V, and a slope is that times the frequency over the bulk modulus, both at zero pressure and 0 K.", "In our tests, two codes' Grüneisen parameters differed by up to 0.15 for lines above 170 cm⁻¹, and mostly by up to 0.4 for those from 90 to 150, and none under 90 was compared. For a line near 90 cm⁻¹ that pressure softens fast, they were −5.9 and −4.4.", "Polar modes are taken at their transverse frequencies.", "The magnetic order lowers the symmetry, and so splits some lines. Their means are given.", "The values leave out spin–orbit coupling.", "The remaining notes are on the crystal's structure and ground state.", "With spin–orbit coupling a gap in r²SCAN is usually too narrow, so it needn't be nearer the real one than the gap without.", "The magnetic orders were compared without spin–orbit coupling, which is strong on Ir, and can change which is lowest.", "r²SCAN can choose the wrong magnetic order, or give one to a crystal that really has none."], "caution": "The crystal's structure or ground state is in some doubt; see the notes after the results.", "values": {"highest_mode_slope_cm-1_per_GPa": 4.8, "highest_mode_gruneisen_parameter": 1.05, "least_gruneisen_parameter_of_modes_from_50_cm-1": 0.9, "modes": [{"frequency_cm-1": 115, "symmetry": "Eg", "allowed_in": "Raman", "gruneisen_parameter": 1.9, "slope_cm-1_per_GPa": 1.4, "kinetic_energy_and_motion": "Y 89%"}, {"frequency_cm-1": 127, "symmetry": "Au", "allowed_in": "infrared", "gruneisen_parameter": 2.0, "slope_cm-1_per_GPa": 1.7, "kinetic_energy_and_motion": "Y 83%"}, {"frequency_cm-1": 133, "symmetry": "Eu", "allowed_in": "infrared", "gruneisen_parameter": 2.3, "slope_cm-1_per_GPa": 2.0, "kinetic_energy_and_motion": "Y 47%, Ir 36%, O 17%"}, {"frequency_cm-1": 147, "symmetry": "Ag", "allowed_in": "Raman", "gruneisen_parameter": 2.2, "slope_cm-1_per_GPa": 2.1, "kinetic_energy_and_motion": "Y 88%"}, {"frequency_cm-1": 157, "symmetry": "Eg", "allowed_in": "Raman", "gruneisen_parameter": 2.3, "slope_cm-1_per_GPa": 2.3, "kinetic_energy_and_motion": "Y 92%"}, {"frequency_cm-1": 162, "symmetry": "Au", "allowed_in": "infrared", "gruneisen_parameter": 1.8, "slope_cm-1_per_GPa": 1.9, "kinetic_energy_and_motion": "Ir 49%, Y 42%"}, {"frequency_cm-1": 164, "symmetry": "Eu", "allowed_in": "infrared", "gruneisen_parameter": 2.0, "slope_cm-1_per_GPa": 2.1, "kinetic_energy_and_motion": "Y 74%, O 16%"}, {"frequency_cm-1": 171, "symmetry": "Ag", "allowed_in": "Raman", "gruneisen_parameter": 1.39, "slope_cm-1_per_GPa": 1.5, "kinetic_energy_and_motion": "Y 90%"}, {"frequency_cm-1": 202, "symmetry": "Ag", "allowed_in": "Raman", "gruneisen_parameter": 1.93, "slope_cm-1_per_GPa": 2.5, "kinetic_energy_and_motion": "Y 55%, O 45%"}, {"frequency_cm-1": 210, "symmetry": "Eg", "allowed_in": "Raman", "gruneisen_parameter": 2.4, "slope_cm-1_per_GPa": 3.3, "kinetic_energy_and_motion": "O 80%, Y 20%; turns IrO₆ groups"}, {"frequency_cm-1": 224, "symmetry": "Eu", "allowed_in": "infrared", "gruneisen_parameter": 1.47, "slope_cm-1_per_GPa": 2.1, "kinetic_energy_and_motion": "Y 88%"}, {"frequency_cm-1": 248, "symmetry": "Au", "allowed_in": "infrared", "gruneisen_parameter": 1.25, "slope_cm-1_per_GPa": 2.0, "kinetic_energy_and_motion": "Y 87%"}, {"frequency_cm-1": 258, "symmetry": "Ag", "allowed_in": "Raman", "gruneisen_parameter": 1.26, "slope_cm-1_per_GPa": 2.1, "kinetic_energy_and_motion": "Y 60%, O 40%"}, {"frequency_cm-1": 273, "symmetry": "Eu", "allowed_in": "infrared", "gruneisen_parameter": 1.53, "slope_cm-1_per_GPa": 2.7, "kinetic_energy_and_motion": "O 89%; bends IrO₆ groups"}, {"frequency_cm-1": 284, "symmetry": "Eg", "allowed_in": "Raman", "gruneisen_parameter": 1.23, "slope_cm-1_per_GPa": 2.3, "kinetic_energy_and_motion": "Y 74%, O 26%"}, {"frequency_cm-1": 291, "symmetry": "Au", "allowed_in": "infrared", "gruneisen_parameter": 1.45, "slope_cm-1_per_GPa": 2.7, "kinetic_energy_and_motion": "O 89%; bends IrO₆ groups"}, {"frequency_cm-1": 338, "symmetry": "Eg", "allowed_in": "Raman", "gruneisen_parameter": 1.4, "slope_cm-1_per_GPa": 3.0, "kinetic_energy_and_motion": "O 91%; stretches Y–O"}, {"frequency_cm-1": 345, "symmetry": "Ag", "allowed_in": "Raman", "gruneisen_parameter": 1.24, "slope_cm-1_per_GPa": 2.8, "kinetic_energy_and_motion": "O 100%; stretches Y–O"}, {"frequency_cm-1": 345, "symmetry": "Au", "allowed_in": "infrared", "gruneisen_parameter": 1.34, "slope_cm-1_per_GPa": 3.0, "kinetic_energy_and_motion": "O 88%; stretches Y–O"}, {"frequency_cm-1": 346, "symmetry": "Eu", "allowed_in": "infrared", "gruneisen_parameter": 1.49, "slope_cm-1_per_GPa": 3.3, "kinetic_energy_and_motion": "O 89%; stretches Y–O"}, {"frequency_cm-1": 376, "symmetry": "Eu", "allowed_in": "infrared", "gruneisen_parameter": 1.1, "slope_cm-1_per_GPa": 2.7, "kinetic_energy_and_motion": "O 79%"}, {"frequency_cm-1": 384, "symmetry": "Au", "allowed_in": "infrared", "gruneisen_parameter": 0.92, "slope_cm-1_per_GPa": 2.3, "kinetic_energy_and_motion": "O 93%; bends IrO₆ groups"}, {"frequency_cm-1": 385, "symmetry": "Eg", "allowed_in": "Raman", "gruneisen_parameter": 1.44, "slope_cm-1_per_GPa": 3.6, "kinetic_energy_and_motion": "O 90%; stretches Y–O"}, {"frequency_cm-1": 387, "symmetry": "Ag", "allowed_in": "Raman", "gruneisen_parameter": 0.9, "slope_cm-1_per_GPa": 2.2, "kinetic_energy_and_motion": "O 99%; bends IrO₆ groups"}, {"frequency_cm-1": 408, "symmetry": "Au", "allowed_in": "infrared", "gruneisen_parameter": 1.66, "slope_cm-1_per_GPa": 4.3, "kinetic_energy_and_motion": "O 90%; stretches Y–O"}, {"frequency_cm-1": 413, "symmetry": "Eg", "allowed_in": "Raman", "gruneisen_parameter": 0.96, "slope_cm-1_per_GPa": 2.6, "kinetic_energy_and_motion": "O 97%; bends IrO₆ groups"}, {"frequency_cm-1": 427, "symmetry": "Eu", "allowed_in": "infrared", "gruneisen_parameter": 1.35, "slope_cm-1_per_GPa": 3.7, "kinetic_energy_and_motion": "O 88%; stretches Y–O"}, {"frequency_cm-1": 461, "symmetry": "Ag", "allowed_in": "Raman", "gruneisen_parameter": 1.54, "slope_cm-1_per_GPa": 4.6, "kinetic_energy_and_motion": "O 98%; stretches Y–O"}, {"frequency_cm-1": 497, "symmetry": "Au", "allowed_in": "infrared", "gruneisen_parameter": 1.53, "slope_cm-1_per_GPa": 4.9, "kinetic_energy_and_motion": "O 98%; stretches Y–O"}, {"frequency_cm-1": 536, "symmetry": "Ag", "allowed_in": "Raman", "gruneisen_parameter": 1.32, "slope_cm-1_per_GPa": 4.5, "kinetic_energy_and_motion": "O 98%; stretches Y–O"}, {"frequency_cm-1": 545, "symmetry": "Eu", "allowed_in": "infrared", "gruneisen_parameter": 1.34, "slope_cm-1_per_GPa": 4.7, "kinetic_energy_and_motion": "O 95%; stretches Y–O"}, {"frequency_cm-1": 561, "symmetry": "Eg", "allowed_in": "Raman", "gruneisen_parameter": 1.62, "slope_cm-1_per_GPa": 5.8, "kinetic_energy_and_motion": "O 100%; stretches Ir–O antisymmetrically"}, {"frequency_cm-1": 579, "symmetry": "Au", "allowed_in": "infrared", "gruneisen_parameter": 1.05, "slope_cm-1_per_GPa": 3.9, "kinetic_energy_and_motion": "O 96%; stretches Y–O"}, {"frequency_cm-1": 581, "symmetry": "Eu", "allowed_in": "infrared", "gruneisen_parameter": 1.16, "slope_cm-1_per_GPa": 4.3, "kinetic_energy_and_motion": "O 97%; stretches Y–O"}, {"frequency_cm-1": 638, "symmetry": "Eg", "allowed_in": "Raman", "gruneisen_parameter": 1.17, "slope_cm-1_per_GPa": 4.8, "kinetic_energy_and_motion": "O 98%; stretches Y–O"}, {"frequency_cm-1": 712, "symmetry": "Ag", "allowed_in": "Raman", "gruneisen_parameter": 1.05, "slope_cm-1_per_GPa": 4.8, "kinetic_energy_and_motion": "O 100%; stretches Ir–O symmetrically"}], "bulk_modulus_GPa": 155, "percent_change_of_axes_for_1_percent_of_volume": {"a": 0.33, "c": 0.35}}, "structure": {"cell": {"a": 9.755, "c": 9.324}, "sites": [["Y", "18f", 0.0427, 0.2547, 0.6443], ["Ir", "3a", 0, 0, 0], ["O", "18f", 0.0325, 0.2241, 0.401], ["O", "18f", 0.0414, 0.1859, 0.8892]], "relaxed_in": "r²SCAN", "starting_structure": "a calculated one from the Alexandria database"}, "ground_state": {"method": "r²SCAN", "program": "dft", "energy_above_hull_meV_per_atom": 0, "magnetic_order": "antiferromagnetic"}, "notes_on_the_results": {"notes": ["A separate calculation of its harmonic spectrum, by frozen waves, found no imaginary mode at its own wavevectors.", "The remaining notes are on the crystal's structure and ground state.", "The ground state's band edges weren't searched for again with spin–orbit coupling, so its gap with that may be too wide.", "Without a U, the gap in r²SCAN of a compound with moments on an open d shell can be several times too narrow."]}, "run_times": {"this_property": ["r²SCAN relaxation in a fixed cell, 9 runs (38 atoms, 100 k-points, spin-polarised): from 55 s (4 steps) to 1.7 min (5 steps) on 16 vCPUs (AMD EPYC), summing to 13 min.", "r²SCAN finite-difference Γ-point phonons with their ground state, 3 runs (38 atoms, 60 k-points, spin-polarised): 35 to 40 min each on 16 vCPUs (AMD EPYC), summing to 1.9 h.", "Together these used 33 vCPU-hours."]}}